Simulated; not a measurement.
{"formula": "Ba2YF7", "space_group": "Pnma", "property": "effective masses", "method": {"name": "r²SCAN without spin–orbit coupling or phonons, as the bare bands' conductivity masses, averaged over each edge's carriers at 300 K", "program": "The DFT code and BoltzTraP2 26.3.1", "known_error": "We have no test on bands as narrow as its holes', whose masses depend strongly on the functional, and whose real carriers often hop as small polarons, while in our tests the electrons' masses of 12 semiconductors were 8% off HSE06's."}, "notes": ["A carrier's mass is the harmonic mean over directions.", "The distance to the next band is the least at one k-point, among the states within 0.1 eV of the edge.", "Values are capped at 50 mₑ. A heavier mass is only rough, and the interpolation's noise can make it far too light.", "Coordinates of k are in the reciprocal axes of the conventional cell.", "The remaining notes are on the crystal's structure and ground state.", "The gap of a halide in r²SCAN is typically 25 to 35% too narrow, by our tests."], "caution": "The crystal's structure or ground state is in some doubt; see the notes after the results.", "values": {"electron_mass_mₑ": 0.59, "electron_masses_by_direction_mₑ": {"along a": 0.55, "along c": 0.61, "along b": 0.61}, "electron_density_of_states_mass_mₑ": 0.59, "effective_density_of_conduction_states_at_300_K_per_cm3": 1.1e+19, "conduction_bottom_at": "Γ", "distance_to_the_next_conduction_band_eV": 0.84, "hole_mass_mₑ": 7.2, "hole_masses_by_direction_mₑ": {"along a": 2.4, "along c": "over 50", "along b": "over 50"}, "hole_density_of_states_mass_mₑ": 15, "effective_density_of_valence_states_at_300_K_per_cm3": 1.5e+21, "valence_top_at": "zone-boundary point k = (0, 0.5, 0.5)", "distance_to_the_next_valence_band_eV": 0.0}, "structure": {"cell": {"a": 8.882, "b": 8, "c": 11.197}, "sites": [["Ba", "4c", 0.1034, 0.25, 0.2434], ["Ba", "4c", 0.306, 0.25, 0.8952], ["Y", "4c", 0.3161, 0.25, 0.5553], ["F", "4c", 0.0463, 0.25, 0.0126], ["F", "4c", 0.0926, 0.25, 0.6259], ["F", "4c", 0.3624, 0.25, 0.1254], ["F", "8d", 0.1261, 0.5702, 0.1929], ["F", "8d", 0.2472, 0.5744, 0.9137]], "relaxed_in": "r²SCAN", "starting_structure": "a calculated one from the Alexandria database"}, "ground_state": {"method": "r²SCAN", "program": "dft", "energy_above_hull_meV_per_atom": 113, "magnetic_order": "none"}, "notes_on_the_results": {"notes": ["The valence band comes within 0.02 eV of its top at Γ too.", "Holes, whose edge lies at the zone-boundary point k = (0, 0.5, 0.5): 2.42 mₑ along a, 2700 along c and 5200 along b, with a harmonic mean of 7.24. Their band comes within 0.02 eV of that edge at Γ, where the gap counts as direct. Their density-of-states mass, with all bands and valleys, is 15.2 mₑ. Two bands meet at the edge, to within 5 meV.", "The remaining notes are on the crystal's structure and ground state.", "Another structure of this formula, one from the Materials Project in space group P2_1/c, lies 95 meV per atom below the crystal."]}, "run_times": {"this_property": ["r²SCAN single point with band energies, 6 runs (40 atoms, 18 k-points): from 14 s (bands at 9 k-points) to 3.5 min (bands at 320 k-points) on 16 vCPUs, summing to 10 min.", "r²SCAN single point with band energies (40 atoms, 18 k-points, bands at 1 k-point): 39 s on 4 vCPUs (Intel Xeon).", "BoltzTraP2, band interpolation and Boltzmann transport (40 atoms, 14 bands, 335 irreducible k-points): 6 s on 4 vCPUs (Intel Xeon).", "Together these used 2.8 vCPU-hours."]}}